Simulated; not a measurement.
{"subject": "Diffusion of one Au adatom on Au(100)", "series": ["Adatoms on Au(100), in which the adatom changes", "Au adatoms on metals' fcc (100) faces, in which the substrate's metal changes", "Metals' own adatoms on metals' fcc (100) faces, in which the metal changes"], "substrate": "The cell has Au₈₀ and one adatom, in 11.60 × 11.60 Å at 90°, and is 23.7 Å high. It was cut from the fcc crystal (a = 4.101 Å in r²SCAN+rVV10), with close-packed rows along x, and its lowest 32 atoms are held. The clean slab was relaxed in each semilocal method, also from one random shake, which found nothing lower by over 0.02 eV. No other reconstruction was tried, whatever the real face does.", "method": {"r²SCAN+rVV10": "Plane-wave PAW in the DFT code, with a cutoff of 450 eV (the middle of a smooth one), 3 × 3 k-points centred on Γ, Gaussian smearing of 0.15 eV extrapolated to zero, and a dipole correction. Sites and saddles were run without spin, unless a test of each found a lower magnetic state. Each site and saddle is converged to 0.03 eV/Å on DFT's own forces, and each saddle's DFT curvature along its path is negative or nearly zero, unless a doubt says otherwise. Forces had an SCF tolerance of 1e-6 eV an atom, which is looser than the default. Each energy had the default, and the program's search for lower electronic states.", "PBEsol": "Converged in the same way at its own lattice constant (-0.4%), with a cutoff of 420 eV. Its points began at r²SCAN+rVV10's, and it had no search of its own for other sites or paths.", "RPBE": "Converged in the same way at its own lattice constant (+2.4%), with a cutoff of 420 eV. Its points began at r²SCAN+rVV10's, and it had no search of its own for other sites or paths.", "search": "The learned potential PET-MAD-S v1.6.0, corrected to this case's 15 r²SCAN+rVV10 points, proposed the structures. From 5 unlike places it found 1 site and traced 1 path between sites, and 2 exchanges with one surface atom, of which DFT followed the lowest if it came within about 0.6 eV of the hops. Every energy here is DFT's, but which sites a saddle joins, and the stability of each point in other directions, rest on that corrected potential.", "left_out": "The energies have no zero-point or thermal part, and no spin–orbit coupling. The cell is neutral, and the surface has no defects but those named."}, "known_errors": ["Against 87 measured barriers on flat faces, mostly of metals, r²SCAN+rVV10's median error is 26% (0.08 eV), more often too high than too low, which misses our mark of 20%. Between cases that share an adatom or a substrate and differ by over 0.1 eV, it has the right order in 169 of 186 pairs, with a mean error of 47% of the mean difference. The measurements have errors too, and those of different laboratories sometimes differ severalfold. On the 67 that all three have, the median errors are 25% in r²SCAN+rVV10, 26% in PBEsol and 19% in RPBE.", "Against 26 measured adsorption energies of metal atoms, nearly all on metals, r²SCAN+rVV10's median error is 26% (0.53 eV; always guessing the measured median gives 15%), and it binds too strongly in 21. That misses our mark of 10%.", "A harder search from other starts, begun on another potential, was made for 24 random cases of this sort. It changed none of 31 barriers by over 0.03 eV, and 2 more had a value in only one of the searches. Rearranged structures are only met by chance, and it met one over 0.1 eV below the usual search's lowest in 1 of those cases. In one its lowest site was 1.6 eV (20%) higher.", "In 15 random cases on flat metals, two more layers with a finer k-mesh and more vacuum changed barriers by a mean of 0.01 eV (2% of their mean size) and at most 0.03 eV, and adsorption energies by a mean of 0.04 eV (1% or less of their mean size) and at most 0.14 eV. In 1 case the larger cell gave no barrier. In one more the two cells' lowest sites were unlike structures, 2.8 eV apart.", "In 11 random cases on flat metals, a wider cell changed barriers by a mean of 0.01 eV (3% of their mean size) and at most 0.07 eV, and adsorption energies by a mean of 0.04 eV (1% of their mean size) and at most 0.11 eV. In one more the two cells' lowest sites were unlike structures, 1.1 eV apart."], "meanings": "An adsorption energy is from the clean slab and the free atom, and is negative where the atom binds. A barrier for hopping is the highest saddle on the lowest route that was found from the adatom's lowest site to a copy of it, less that site's energy. A structure counts as rearranged, and not as a site, if an atom of the slab has left its place, or if the adatom lies over 2 Å below where it would touch the slab from above (by covalent radii). In an exchange the adatom takes a surface atom's place, and that atom becomes the adatom. Its barrier also counts from the lowest site.", "energies_eV": {"barrier for hopping, in the easiest direction": {"r²SCAN+rVV10": 0.714, "PBEsol": 0.744, "RPBE": 0.525}, "barrier for exchange with a surface atom": {"r²SCAN+rVV10": 0.296, "PBEsol": 0.35, "RPBE": 0.209}, "adsorption energy": {"r²SCAN+rVV10": -3.439, "PBEsol": -3.361, "RPBE": -2.295}}, "agreement_between_methods": ["The barrier for hopping spans 0.219 eV among these 3 methods, or 33% of their mean size.", "The adsorption energy spans 1.144 eV among these 3 methods, or 38% of their mean size.", "Of the easiest hop and exchange, exchange is lower in r²SCAN+rVV10, PBEsol and RPBE.", "They agree on the sign of each energy that more than one of them gives."], "rates_per_second": {"about": "At 25, 100, 250 and 400 °C, for crossing one copy of that saddle from the site that its barrier counts from, by transition-state theory with no tunnelling or recrossing. Every method takes r²SCAN+rVV10's prefactors, which treat the adatom alone, on a held slab, as a quantum harmonic oscillator. The prefactors haven't been checked against measurements, and an error of 0.1 eV in a barrier changes a rate 49-fold at 25 °C and 5.6-fold at 400 °C.", "hopping, in the easiest direction": {"prefactor": "2.3e12, 2.3e12, 2.3e12, 2.3e12 (from vibrations of 2.6, 2.6 and 2.8 THz at the site, and 2.5 and 3.4 THz across the saddle)", "r²SCAN+rVV10": "2.0e0, 5.3e2, 3.1e5, 1.0e7", "PBEsol": "6.2e-1, 2.1e2, 1.6e5, 6.2e6", "RPBE": "3.1e3, 1.9e5, 2.0e7, 2.7e8", "fastest_over_slowest": "5.0e3, 9.1e2, 1.3e2, 44"}, "exchange with a surface atom": {"prefactor": "2.3e12, 2.3e12, 2.3e12, 2.3e12 (assumed to be that for hopping in the easiest direction, so these rates may be tenfold off or more)", "r²SCAN+rVV10": "2.3e7, 2.3e8, 3.3e9, 1.4e10", "PBEsol": "2.8e6, 4.3e7, 9.8e8, 5.5e9", "RPBE": "6.8e8, 3.5e9, 2.2e10, 6.3e10", "fastest_over_slowest": "2.4e2, 80, 23, 11"}}, "routes_in_r²SCAN+rVV10": {"barrier for hopping, in the easiest direction": "Routes of this height span the whole plane. On the corrected potential one of them has 1 move, of 2.9 Å, and advances by (0.0, -2.9) Å.", "barrier for exchange with a surface atom": "On the corrected potential the Au atom that is pushed out ends 4.1 Å from where the adatom was."}, "sites_and_saddles_in_r²SCAN+rVV10": {"lowest site": {"place": "a fourfold hollow", "nearest_neighbours_A": "4 Au at 2.70", "height_over_the_clean_slab's_outermost_atom_A": 1.55, "most_displaced_atom_of_the_slab": "Au, by 0.18 Å", "adatom's_Bader_charge_e": -0.08, "adatom's_Hirshfeld_moment_muB": 0.0, "change_in_the_work_function_eV": -0.06, "atoms_around_the_adatom_A": "Au 0.00 0.00 0.00; Au -1.57 -1.57 -1.53; Au -1.57 1.57 -1.53; Au 1.57 -1.57 -1.53; Au 1.57 1.57 -1.53; Au 0.00 0.00 -3.53"}, "saddle of the hop": {"energy_over_the_lowest_site_eV": 0.714, "place": "a bridge", "nearest_neighbours_A": "2 Au at 2.61", "height_over_the_clean_slab's_outermost_atom_A": 2.05, "most_displaced_atom_of_the_slab": "Au, by 0.18 Å", "adatom's_Bader_charge_e": -0.1, "adatom's_Hirshfeld_moment_muB": 0.0, "change_in_the_work_function_eV": -0.08, "adatom's_rough_share_of_the_motion_along_the_path": 0.94, "atoms_around_the_adatom_A": "Au 0.00 0.00 0.00; Au -1.63 0.00 -2.04; Au 1.63 0.00 -2.04; Au 1.45 2.91 -2.04; Au -1.45 2.91 -2.03; Au -1.45 -2.91 -2.04; Au 1.45 -2.91 -2.04"}, "saddle of the exchange": {"energy_over_the_lowest_site_eV": 0.296, "nearest_neighbours_A": "3 Au at 2.63, 1 Au at 2.83, 1 Au at 2.93", "height_over_the_clean_slab's_outermost_atom_A": 0.95, "most_displaced_atom_of_the_slab": "Au, by 1.59 Å, with its neighbours 1 Au at 2.63, 2 Au at 2.64, 1 Au at 2.84, 1 Au at 2.92 Å", "adatom's_Bader_charge_e": -0.08, "adatom's_Hirshfeld_moment_muB": 0.0, "change_in_the_work_function_eV": 0.05, "adatom's_rough_share_of_the_motion_along_the_path": 0.42, "atoms_around_the_adatom_A": "Au 0.00 0.00 0.00; Au -1.86 -1.86 -0.03; Au 2.15 -1.19 -0.94; Au -1.19 2.15 -0.94; Au 1.89 1.89 -0.91; Au 0.43 0.43 -2.87; Au -2.41 0.52 -2.94; Au 0.52 -2.41 -2.94"}}, "clean_surface": {"work_function_eV": {"r²SCAN+rVV10": 5.12, "PBEsol": 5.16, "RPBE": 4.89}, "top_layer's_d_band_centre_from_the_Fermi_level_eV": {"r²SCAN+rVV10": {"Au": -3.55}}}, "free_atom": {"moment_muB": {"r²SCAN+rVV10": 1.0, "PBEsol": 1.0, "RPBE": 1.0}}, "run_times": ["r²SCAN+rVV10 relaxation of a bulk metal in the DFT code (1 atoms): 8 s on 8 vCPUs (AMD EPYC).", "r²SCAN+rVV10 relaxation of a clean slab (80 atoms): 464 s on 16 vCPUs (AMD EPYC).", "search for sites and paths on the learned potential PET-MAD-S v1.6.0 (81 atoms): 213 s on 8 vCPUs (AMD EPYC).", "r²SCAN+rVV10 single points that steer the search in the DFT code, 3 runs (81 atoms): 52 to 210 s each on 16 vCPUs (AMD EPYC).", "search for sites and paths on the learned potential PET-MAD-S v1.6.0, corrected to the DFT points so far, 3 runs (81 atoms): 134 to 252 s each on 8 vCPUs (Intel Xeon).", "r²SCAN+rVV10 points that settle a minimum, and its search for lower states, in the DFT code (81 atoms): 794 s on 16 vCPUs (Intel Xeon 6975P-C).", "r²SCAN+rVV10 points that settle a saddle, and its search for lower states, in the DFT code, 2 runs (81 atoms): 825 to 1,008 s each on 16 vCPUs (AMD EPYC).", "r²SCAN+rVV10 single point of a clean slab, with the search for lower states, in the DFT code (80 atoms): 709 s on 16 vCPUs (Intel Xeon).", "r²SCAN+rVV10 states of a free atom in the DFT code (1 atoms): 21 s on 8 vCPUs (AMD EPYC).", "r²SCAN+rVV10 single points for the adatom's vibrations in the DFT code, 2 runs (81 atoms): 261 to 268 s each on 16 vCPUs (AMD EPYC).", "PBEsol relaxation of a bulk metal in the DFT code (1 atoms): 7 s on 8 vCPUs (AMD EPYC).", "PBEsol relaxation of a clean slab, 2 runs (80 atoms): 29 to 380 s each on 16 vCPUs (AMD EPYC, Intel Xeon).", "PBEsol single point of a clean slab, with the search for lower states, in the DFT code (80 atoms): 315 s on 16 vCPUs (Intel Xeon).", "PBEsol states of a free atom in the DFT code (1 atoms): 10 s on 8 vCPUs (AMD EPYC).", "PBEsol points that settle a minimum, and its search for lower states, in the DFT code (81 atoms): 430 s on 16 vCPUs (Intel Xeon 6975P-C).", "PBEsol points that settle a saddle, and its search for lower states, in the DFT code, 2 runs (81 atoms): 554 to 561 s each on 16 vCPUs (Intel Xeon).", "RPBE relaxation of a bulk metal in the DFT code (1 atoms): 7 s on 8 vCPUs (AMD EPYC).", "RPBE relaxation of a clean slab, 2 runs (80 atoms): 28 to 1,158 s each on 16 vCPUs (AMD EPYC, Intel Xeon).", "RPBE single point of a clean slab, with the search for lower states, in the DFT code (80 atoms): 595 s on 16 vCPUs (Intel Xeon).", "RPBE states of a free atom in the DFT code (1 atoms): 9 s on 8 vCPUs (AMD EPYC).", "RPBE points that settle a minimum, and its search for lower states, in the DFT code (81 atoms): 670 s on 16 vCPUs (Intel Xeon).", "RPBE points that settle a saddle, and its search for lower states, in the DFT code, 2 runs (81 atoms): 714 to 2,238 s each on 16 vCPUs (Intel Xeon, Intel Xeon 6975P-C)."]}